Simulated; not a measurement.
{"material": "amorphous Hf₅₉Zr₄₁ oxynitride with 27% N", "family": "amorphous high-κ oxides", "design": {"base": "Zr", "second": "Hf", "second_percent": 59, "third": null, "third_percent": 0, "fourth": null, "fourth_percent": 0, "nitrogen": 27}, "nominal_atomic_percent": {"Hf": 21.36, "N": 17.22, "O": 46.57, "Zr": 14.84}, "method": "One cell of this glass, which learned potentials quenched from the melt and DFT then relaxed. One cell's values scatter about the glass's. Springs kept the hot anions from pairing. So fast a quench leaves more disorder than a real glass has, and the composition may really crystallise or unmix. VASP then calculated the cells in r²SCAN+rVV10 at one k-point, without spin. A cell counts as relaxed if no force is over 0.15 eV/Å. A learned potential proposes how the ions follow a strain or a field, and directions in which it slides are pinned. That can leave one cell's modulus a fifth too high. The moduli are Voigt's averages, an upper bound. Neighbours are counted within 1.32 times the cation's usual distance to its three nearest anions, and their means are over the cations. The mean bond length averages each kind of bond's median. The formation energy is from the elements' crystals and molecules, whose runs had their own cutoff and k-meshes, with no correction. The electrons' responses are plain r²SCAN's. The spectrum is of independent electrons on a finer mesh, with the empty bands raised by HSE06's shift. Tauc's line is fitted where α is 30,000 to 200,000 per cm, and no gap is given where it ends well below the cells' lowest transitions. The index is at 633 nm, from ε∞ in a finite field, with that spectrum's dispersion.", "check_against_measurements": {"summary": "Against measurements on dense films and bulk glasses of oxides and oxynitrides, this method's mean error, and its root-mean-square error in a change, were: density 1% low and 5% (45 cases); Young's modulus 18% low and 21% (29 cases); index 1% high and 3% (34 cases); dielectric constant κ 3% low and 37% (76 cases); Tauc gap 13% low and 23% (31 cases, and 1 with no value). Over amorphous materials of all sorts, they were 1% high and 2% for 50 bond lengths, and 1% high and 13% for 53 coordination numbers. No formation energy or thermal conductivity was compared.", "properties": {"density": {"bar": "met", "least_change_taken_as_resolved": "12%"}, "Young's modulus": {"bar": "missed, with an error in a change of 21% (23% among films), against a bar of 11% and 64% for predicting no change", "least_change_taken_as_resolved": "26%"}, "refractive index": {"bar": "missed, with an error in a change of 4.1% among films, against a bar of 3.5% and 19% for predicting no change", "least_change_taken_as_resolved": "7%"}, "dielectric constant κ": {"bar": "missed, with an error in a change of 37% (45% among films), against a bar of 15% and 90% for predicting no change", "least_change_taken_as_resolved": "57%"}, "Tauc gap": {"bar": "missed, with an error in a change of 23%, against a bar of 9% and 39% for predicting no change", "least_change_taken_as_resolved": "26%"}, "mean bond length": {"bar": "missed, with an error in a change of 2.7% among films, against a bar of 2% and 22% for predicting no change", "least_change_taken_as_resolved": "4%"}, "mean coordination number": {"bar": "missed, with an error in a change of 13% (15% among films), against a bar of 10% and 69% for predicting no change", "least_change_taken_as_resolved": "17%"}}}, "known_limit": "In the comparison with measurements, five of nine films with much La or Zr had a calculated κ of 1.6 to 1.8 times the measured one, though two of LaLuO₃ had a third too little. So a rise in κ that comes from adding either may not be real.", "atoms_in_the_cell": {"Hf": 22, "N": 18, "O": 47, "Zr": 15}, "density_g_per_cm3": 7.955, "youngs_modulus_gpa": 146.529, "mean_coordination": 6.162, "mean_bond_length_angstrom": 2.142, "formation_energy_ev_per_atom": -3.069, "static_dielectric_constant": 23.033, "refractive_index": 2.36, "tauc_gap_ev": 3.592, "bulk_modulus_gpa": 139.485, "shear_modulus_gpa": 55.297, "electronic_dielectric_constant": 5.27, "hse06_gap_between_levels_at_gamma_ev": 3.45, "failures": [], "structure_from_the_learned_potential": {"cubic_cell_side_angstrom": 10.948, "positions_angstrom": {"Hf": [[0.705, 9.788, 4.222], [2.725, 7.397, 5.212], [7.941, 2.436, 8.587], [9.585, 10.021, 9.296], [3.617, 1.011, 5.377], [8.849, 0.3, 6.411], [10.0, 7.749, 0.632], [0.127, 1.851, 9.642], [8.823, 7.219, 3.412], [8.855, 3.917, 5.84], [6.085, 10.14, 8.036], [0.327, 4.881, 1.044], [6.701, 7.15, 5.901], [6.88, 4.412, 3.522], [3.026, 4.313, 3.915], [7.335, 0.478, 0.19], [2.41, 10.659, 10.725], [5.107, 4.38, 6.639], [1.267, 4.864, 7.482], [8.773, 2.77, 1.874], [4.103, 9.997, 2.49], [4.211, 7.686, 8.429]], "N": [[6.314, 2.749, 2.169], [10.903, 6.432, 7.73], [2.696, 9.05, 3.708], [2.859, 8.326, 6.961], [9.19, 5.516, 4.514], [6.492, 0.996, 9.183], [0.067, 9.517, 10.788], [10.667, 2.933, 1.207], [0.506, 7.632, 4.928], [5.462, 8.983, 9.491], [0.112, 9.248, 7.878], [8.427, 0.649, 2.071], [7.2, 6.143, 10.14], [2.343, 5.29, 5.655], [10.678, 8.975, 2.49], [9.709, 1.116, 8.25], [8.24, 2.862, 3.985], [2.844, 6.28, 3.006]], "O": [[2.54, 2.303, 4.329], [7.847, 9.595, 10.601], [3.096, 0.662, 1.8], [1.603, 0.652, 8.969], [6.139, 3.446, 8.125], [4.965, 3.516, 10.591], [8.145, 9.847, 7.666], [4.954, 4.386, 4.411], [1.027, 4.133, 3.096], [7.331, 0.116, 5.152], [2.579, 9.084, 9.38], [8.182, 7.683, 1.511], [4.756, 7.215, 4.898], [5.185, 6.195, 7.432], [5.604, 5.363, 1.802], [1.023, 1.006, 0.51], [2.441, 6.252, 8.766], [1.911, 10.935, 5.685], [9.933, 5.656, 10.742], [6.94, 4.878, 5.814], [5.362, 8.443, 1.861], [7.911, 2.832, 10.768], [8.157, 4.737, 1.866], [8.226, 7.003, 7.272], [2.857, 9.131, 1.068], [4.852, 0.338, 3.977], [8.322, 8.226, 5.052], [2.045, 4.438, 0.228], [4.525, 6.666, 10.362], [4.235, 0.186, 7.471], [4.447, 2.452, 6.423], [6.866, 6.572, 3.745], [9.558, 7.88, 9.575], [0.471, 0.605, 3.133], [10.174, 10.11, 5.495], [8.014, 2.176, 6.574], [10.701, 6.398, 2.399], [5.723, 8.635, 6.811], [5.729, 0.205, 1.445], [8.82, 4.198, 7.986], [3.508, 3.893, 8.282], [0.665, 3.536, 8.849], [9.427, 0.686, 10.643], [10.885, 4.074, 6.01], [1.069, 7.043, 0.297], [3.311, 3.235, 2.111], [3.852, 1.121, 10.313]], "Zr": [[4.615, 2.098, 1.18], [1.687, 7.795, 2.152], [4.894, 6.823, 2.932], [0.268, 5.524, 4.473], [10.376, 10.811, 1.438], [6.73, 4.544, 0.325], [4.653, 2.02, 8.615], [1.481, 2.154, 2.31], [3.502, 4.972, 10.044], [6.408, 7.879, 10.929], [9.997, 7.996, 6.503], [1.991, 10.078, 7.53], [8.896, 5.984, 8.925], [0.903, 7.719, 9.179], [6.932, 1.044, 3.465]]}}, "structure_relaxed_by_dft": {"cubic_cell_side_angstrom": 10.955, "positions_angstrom": {"Hf": [[0.696, 9.786, 4.233], [2.72, 7.398, 5.238], [7.93, 2.453, 8.593], [9.604, 10.025, 9.312], [3.625, 0.997, 5.373], [8.877, 0.322, 6.433], [9.997, 7.727, 0.619], [0.105, 1.873, 9.705], [8.856, 7.245, 3.419], [8.854, 3.928, 5.86], [6.124, 10.155, 8.019], [0.357, 4.888, 1.035], [6.699, 7.142, 5.911], [6.925, 4.437, 3.537], [3.03, 4.292, 3.9], [7.332, 0.44, 0.185], [2.413, 10.669, 10.733], [5.088, 4.394, 6.63], [1.278, 4.859, 7.501], [8.802, 2.768, 1.858], [4.113, 10.004, 2.487], [4.228, 7.731, 8.419]], "N": [[6.295, 2.772, 2.215], [10.92, 6.437, 7.748], [2.673, 9.052, 3.699], [2.826, 8.35, 6.973], [9.185, 5.484, 4.479], [6.505, 0.99, 9.191], [0.091, 9.507, 10.786], [10.689, 2.926, 1.127], [0.464, 7.62, 4.922], [5.494, 9.02, 9.501], [0.109, 9.26, 7.89], [8.427, 0.661, 2.07], [7.208, 6.155, 10.141], [2.344, 5.288, 5.645], [10.663, 8.95, 2.494], [9.704, 1.138, 8.272], [8.238, 2.837, 4.008], [2.836, 6.267, 2.992]], "O": [[2.55, 2.276, 4.299], [7.873, 9.57, 10.635], [3.109, 0.664, 1.782], [1.563, 0.652, 9.005], [6.127, 3.435, 8.108], [4.989, 3.537, 10.598], [8.182, 9.846, 7.669], [4.956, 4.476, 4.38], [1.008, 4.101, 3.082], [7.318, 0.117, 5.209], [2.597, 9.113, 9.367], [8.19, 7.676, 1.535], [4.746, 7.254, 4.922], [5.162, 6.192, 7.441], [5.661, 5.443, 1.757], [1.016, 0.974, 0.536], [2.456, 6.257, 8.755], [1.911, 10.936, 5.681], [9.938, 5.646, 10.76], [6.942, 4.89, 5.824], [5.356, 8.444, 1.893], [7.921, 2.812, 10.796], [8.182, 4.721, 1.875], [8.225, 6.999, 7.285], [2.875, 9.135, 1.056], [4.86, 0.326, 3.978], [8.329, 8.217, 5.08], [2.076, 4.465, 0.206], [4.533, 6.725, 10.355], [4.264, 0.198, 7.45], [4.41, 2.483, 6.384], [6.88, 6.592, 3.775], [9.584, 7.884, 9.579], [0.466, 0.582, 3.136], [10.182, 10.109, 5.517], [8.011, 2.184, 6.59], [10.714, 6.39, 2.397], [5.699, 8.605, 6.862], [5.719, 0.203, 1.415], [8.807, 4.209, 8.006], [3.502, 3.896, 8.278], [0.652, 3.545, 8.876], [9.432, 0.659, 10.661], [10.881, 4.095, 6.035], [1.062, 7.038, 0.29], [3.306, 3.238, 2.09], [3.841, 1.142, 10.292]], "Zr": [[4.625, 2.109, 1.165], [1.711, 7.801, 2.134], [4.902, 6.812, 2.966], [0.258, 5.503, 4.459], [10.366, 10.79, 1.456], [6.762, 4.554, 0.328], [4.646, 2.02, 8.594], [1.496, 2.129, 2.305], [3.538, 5.003, 10.035], [6.374, 7.873, 0.007], [9.986, 8.008, 6.522], [1.963, 10.119, 7.54], [8.91, 5.994, 8.938], [0.933, 7.728, 9.174], [6.961, 1.06, 3.503]]}}, "run_times": ["melt and quench on the learned potential PET-MAD-S 1.6 (with VASP's single points, to correct its pressure), 6 runs (97 to 105 atoms): 3,573 to 10,394 s each on 4 vCPUs (AMD EPYC, Intel Xeon).", "r²SCAN+rVV10 relaxation in VASP, 6 runs (97 to 105 atoms): 445 to 2,158 s each on 16 vCPUs (AMD EPYC).", "r²SCAN response to a field in VASP, 4 runs (97 to 105 atoms): 1,060 to 1,370 s each on 16 vCPUs (AMD EPYC, Intel Xeon).", "r²SCAN+rVV10 force constants in VASP, 4 runs (97 to 105 atoms): 473 to 813 s each on 16 vCPUs (AMD EPYC, Intel Xeon).", "r²SCAN+rVV10 elastic constants in VASP, 6 runs (97 to 105 atoms): 803 to 1,393 s each on 16 vCPUs (AMD EPYC, Intel Xeon).", "HSE06 levels in VASP, 4 runs (97 to 105 atoms): 221 to 474 s each on 16 vCPUs (AMD EPYC, Intel Xeon).", "r²SCAN optical spectrum in VASP, 4 runs (97 to 105 atoms): 551 to 1,331 s each on 16 vCPUs (AMD EPYC, Intel Xeon)."]}